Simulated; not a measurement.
{"material": "amorphous Ti₃₈Zr₃₄Ta₂₈ oxide", "nominal_atomic_percent": {"O": 68.15, "Ta": 8.92, "Ti": 12.1, "Zr": 10.83}, "how_its_cells_were_made": "The learned potential PET-MAD-S 1.6 cooled 6 melts of about 100 atoms (starting temperature 4000 to 4400 K) at 89 to 97 K/ps, with its pressure corrected to DFT's, to 45% of their starting temperature, and then to 300 K in a few ps. VASP, in r²SCAN+rVV10 without spin, then relaxed each glass's atoms and volume at 0 K. Springs kept the hot anions from pairing. So fast a quench leaves more disorder than a real glass has, and the composition may really crystallise or unmix.", "cell": "Number 6 of 6. One cell's values scatter about the glass's.", "atoms_in_the_cell": {"O": 71, "Ta": 10, "Ti": 12, "Zr": 11}, "structure": {"method": "A learned potential's quench, last relaxed in r²SCAN+rVV10 by our DFT code.", "cubic_cell_side_angstrom": 10.925, "positions_angstrom": {"O": [[7.39, 10.52, 8.83], [9.87, 4.77, 3.75], [10.84, 8.92, 5.25], [5.53, 9.69, 10.71], [4.11, 6.44, 4.02], [4.45, 0.92, 8.93], [9.94, 6.71, 7.34], [3.8, 5.93, 10.58], [7.93, 6.08, 5.56], [7.62, 8.23, 7.66], [10.33, 0.61, 5.04], [8.82, 3.48, 5.76], [9.12, 9.93, 6.61], [1.21, 2.0, 10.38], [10.54, 9.25, 2.72], [8.79, 10.77, 2.69], [7.5, 2.91, 0.64], [9.34, 8.07, 9.66], [1.52, 6.59, 2.79], [7.26, 6.06, 3.07], [1.11, 3.16, 3.74], [8.57, 1.41, 7.32], [10.43, 3.46, 1.2], [0.79, 4.39, 8.64], [7.81, 4.57, 8.17], [10.54, 6.77, 1.31], [6.33, 1.48, 6.37], [8.45, 8.27, 4.0], [1.42, 7.1, 9.34], [1.97, 0.14, 8.49], [3.35, 1.77, 6.66], [2.63, 5.52, 7.68], [10.2, 0.26, 8.91], [3.54, 8.65, 5.91], [6.18, 7.12, 9.48], [0.26, 9.29, 0.33], [5.38, 3.44, 7.53], [3.69, 9.08, 8.64], [4.77, 2.32, 0.32], [5.21, 7.52, 1.3], [1.29, 4.91, 0.13], [8.9, 0.53, 0.39], [6.48, 3.89, 5.43], [7.46, 10.63, 4.85], [9.47, 2.18, 3.29], [4.64, 2.69, 3.38], [7.56, 5.76, 0.37], [6.56, 1.08, 2.47], [5.94, 4.42, 10.0], [7.3, 3.42, 2.96], [1.86, 10.52, 5.95], [5.27, 4.9, 1.62], [7.02, 2.29, 9.06], [1.61, 6.98, 5.85], [0.39, 9.1, 7.98], [5.29, 6.69, 6.97], [0.62, 2.08, 6.8], [3.44, 4.19, 5.7], [2.1, 9.03, 3.28], [2.84, 10.49, 10.88], [3.17, 3.21, 9.11], [5.97, 8.85, 3.59], [8.31, 8.36, 1.21], [2.74, 4.45, 2.15], [4.39, 10.41, 2.25], [0.6, 4.52, 6.1], [5.67, 9.99, 7.03], [2.62, 8.08, 0.84], [9.35, 2.79, 9.64], [4.57, 0.38, 4.94], [9.59, 5.15, 10.11]], "Ta": [[5.63, 3.09, 1.88], [7.4, 3.02, 7.01], [8.61, 0.95, 9.44], [5.7, 10.7, 3.62], [8.06, 4.72, 4.23], [9.37, 9.9, 4.4], [1.82, 8.79, 5.08], [9.19, 6.78, 0.08], [5.06, 2.77, 9.3], [0.11, 3.52, 10.35]], "Ti": [[7.33, 10.85, 6.74], [2.29, 5.55, 9.62], [0.68, 5.9, 7.15], [2.74, 1.06, 9.86], [9.55, 8.39, 7.83], [5.64, 6.14, 10.92], [7.85, 4.07, 10.17], [8.35, 1.75, 2.1], [7.22, 7.79, 2.78], [1.04, 8.16, 1.92], [9.57, 9.8, 1.23], [4.2, 9.3, 0.89]], "Zr": [[5.81, 9.01, 8.85], [3.69, 10.62, 7.0], [10.61, 2.74, 4.94], [3.54, 6.19, 2.16], [1.74, 9.08, 9.59], [4.74, 2.66, 5.41], [3.69, 6.34, 5.92], [0.09, 0.13, 6.98], [7.15, 6.35, 7.3], [2.2, 3.39, 7.18], [0.76, 4.6, 2.42]]}}, "density": {"method": "The volume that VASP's r²SCAN+rVV10 gave after the learned potential's quench.", "known_error": "It was 4% from the measured density (root mean square) in 45 oxide glasses and dense films.", "g_per_cm3": 5.76}, "thermal_conductivity": {"method": "Calculated by the harmonic theory of Allen and Feldman, in r²SCAN+rVV10 without spin, by our plane-wave PAW DFT code. That relaxed the cell's atoms again at its volume, to 0.003 eV/Å, and found its force constants by perturbation theory, at 500 eV and Γ. They were interpolated to 4×4×4 wavevectors, with the long-ranged forces of the Born charges. A mode's diffusivity sums its couplings to the others by the heat flux, and we gave that sum's delta function a Gaussian's standard deviation of 1.1 meV, which is four spacings of the lower half of the modes. The modes have Bose–Einstein statistics, and the structure is frozen at every temperature. Anharmonicity, the long free paths of sound waves, any electrons' heat and a film's interfaces are left out.", "known_error": "It usually reads low, and it failed its check on films. For about 55 bulk oxide glasses at room temperature, it gave a median 0.8 of the measured value, and 0.65 to 1.1 for eight in ten. About a quarter of those were measured as diffusivities, which we multiplied by our own heat capacities. For 19 oxide and nitride films the median was 0.8 too, but that range was 0.5 to 1.6, and it predicted the changes between one laboratory's films no better than assuming none. In–Zn and In–Ga–Zn oxides read 0.45 to 0.75, and no oxide of Hf or Zr could be checked. Other temperatures are nearly unchecked, and the cold values can be much lower still, as Si₃N₄'s was at 100 K.", "at_300_k_w_per_m_k": 0.887, "along_x_y_and_z_at_300_k_w_per_m_k": [0.904, 0.891, 0.865], "by_temperature_w_per_m_k": {"100 K": 0.42, "150 K": 0.594, "200 K": 0.723, "250 K": 0.818, "300 K": 0.887, "400 K": 0.976, "500 K": 1.03, "600 K": 1.06}}, "dielectric_response": {"method": "Perturbation theory in r²SCAN+rVV10 by our DFT code, on a shifted 2×2×2 mesh, with the ions' part from the harmonic modes at Γ. One soft mode can dominate that part in a cell.", "known_error": "These weren't themselves checked against measurements. In 356 oxide cells both constants were a median 2% above those of a method in VASP, whose static constant erred by about 25% against measured oxides. That one was 1.6 to 1.8 times too high for five of nine films with much La or Zr, and only 0.4 to 0.6 of the four highest measured constants, those of Nb₂O₅, SrTa₂O₆, LaLuO₃ and a bismuth borate.", "electronic_dielectric_constant": 4.81, "static_dielectric_constant": 25.3, "mean_born_charges_e": {"O": -2.54, "Ta": 6.15, "Ti": 4.98, "Zr": 5.4}}, "run_times": ["r²SCAN+rVV10 relaxation, perturbation theory with a field and Allen–Feldman sums in our DFT code (104 atoms): 745 s on 16 vCPUs (AMD EPYC)."]}